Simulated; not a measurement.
{"formula": "TiSe", "space_group": "P6_3/mmc", "property": "magnetic ordering temperature, exchange couplings and magnons", "method": {"name": "r²SCAN linear response, with a classical Monte Carlo", "program": "The DFT code and UppASD 6.0.2"}, "notes": ["The spins are turned slightly, with all the electrons free to relax, and the energy is mapped on E = −Σ J e·e over pairs of unit vectors, so a positive J favours parallel spins.", "The model leaves out anisotropy, which can hold a collinear order against a small gain.", "The Curie–Weiss temperature is much rougher than an ordering temperature, and can have the wrong sign where couplings compete.", "A coupling's neighbours are the number of such pairs that an atom of its first site has, on average.", "The remaining notes are on the crystal's structure and ground state.", "A real form can lie above another if it is made at high pressure or temperature. DFT can also misrank two forms, as r²SCAN puts rutile above anatase, and hcp Co above bcc.", "A non-collinear magnetic order, of which none was calculated, may be lower.", "Without a U, r²SCAN can turn an insulating sulfide or selenide with moments into a metal, as r²SCAN did GaV₄S₈ in our tests, though most such metals had no gap in HSE06 either."], "caution": "Some of these results are doubtful; see the notes after them.", "values": {"neel_temperature_K": null, "mean_field_temperature_K": null, "curie_weiss_temperature_K": -384, "model_keeps_the_order": false, "magnon_bandwidth_meV": null, "mean_spins_with_what_they_induce_μB": {"Ti": 1.24}, "chief_couplings": [{"pair": "Ti–Ti", "distance_Å": 3.31, "neighbours": 2, "spins": "parallel", "J_meV": 8.8}, {"pair": "Ti–Ti", "distance_Å": 3.55, "neighbours": 4, "spins": "opposed", "J_meV": -22.5}, {"pair": "Ti–Ti", "distance_Å": 3.55, "neighbours": 2, "spins": "parallel", "J_meV": -4.6}, {"pair": "Ti–Ti", "distance_Å": 4.85, "neighbours": 4, "spins": "parallel", "J_meV": 0.9}, {"pair": "Ti–Ti", "distance_Å": 4.85, "neighbours": 8, "spins": "opposed", "J_meV": -0.5}, {"pair": "Ti–Ti", "distance_Å": 6.15, "neighbours": 4, "spins": "opposed", "J_meV": 2.1}, {"pair": "Ti–Ti", "distance_Å": 6.15, "neighbours": 2, "spins": "parallel", "J_meV": 1.4}, {"pair": "Ti–Ti", "distance_Å": 6.62, "neighbours": 2, "spins": "parallel", "J_meV": -3.4}, {"pair": "Ti–Ti", "distance_Å": 6.98, "neighbours": 12, "spins": "67% opposed", "J_meV": -1.1}, {"pair": "Ti–Ti", "distance_Å": 7.1, "neighbours": 2, "spins": "parallel", "J_meV": -2.5}, {"pair": "Ti–Ti", "distance_Å": 7.1, "neighbours": 4, "spins": "parallel", "J_meV": -1.1}]}, "structure": {"cell": {"a": 3.549, "c": 6.62}, "sites": [["Ti", "2a", 0, 0, 0], ["Se", "2c", "1/3", "2/3", 0.25]], "relaxed_in": "r²SCAN", "starting_structure": "a measured one from the Crystallography Open Database"}, "ground_state": {"method": "r²SCAN", "program": "dft", "energy_above_hull_meV_per_atom": 34, "magnetic_order": "antiferromagnetic"}, "notes_on_the_results": {"notes": ["In this calculation it is a metal.", "All of one atom's couplings add up to: Ti +92.1 meV. In such a sum each counts as positive where it favours this order. The model fades them out between 12 and 24 Å, and each sum is of the faded ones, though the chief couplings are given whole. Pairs that the crystal's symmetry relates have different couplings in this order, which no Heisenberg model on a rigid lattice would give. One cause may be that the order strains the cell, so that the pairs' lengths differ from those listed by up to 0.03 Å. The couplings are therefore averaged, and then add up to: Ti +39.3 meV. In the model, parallel spins lie 69 meV per spin above this order, with the structure held.", "Cooled in UppASD, the model ends in a spiral or canted state, 22 meV per spin below this order. That gain is 52.5% of the cooled state's energy. In that state the Ti–Ti pairs at 3.55 Å that are parallel in this order have a mean cosine of −0.50, and the Ti–Ti pairs at 3.55 Å that are opposed in this order have a mean cosine of −0.50. That is for the averaged couplings. With those that were calculated, a small turn lowers this order's energy.", "In a classical Monte Carlo (UppASD) the cooled state orders at 211 K, against 320 K in mean field. Since that state isn't the collinear order that was calculated, neither of its temperatures is given as a value. Couplings from small turns may not hold so far from the calculated order, so they suggest only that turning some spins would lower it. The order's stiffness depends on distant couplings, which fade out of the model between 12 and 24 Å, so the Monte Carlo's figure is rough.", "The response is on a k-mesh of 686 points, with a smearing of 0.1 eV.", "A metal's distant couplings converge slowly. In our test on 142 metals of up to 16 atoms, by the force theorem, a k-mesh 1.5 times as fine, with the couplings faded out by 36 Å, changed the mean-field temperature by a median 1%. It changed those stiffnesses and magnon speeds that we would give as values by a median 3%, and one in ten by over 14%, and it reversed the order's stability against small turns in 9 of the metals.", "The remaining notes are on the crystal's structure and ground state.", "Its volume ends 6% larger and its cell's c ends 6% longer than in the measured structure from which it began, which is beyond the usual error.", "The crystal lies 34 meV per atom above another structure of this formula, one built by analogy with a form of TiS, in space group P-6m2.", "Only some starts reach its moments, and DFT often gives such a metal moments that the real one lacks, so this one's may not be real.", "In its magnetic order, a distortion strains the crystal by up to 0.4%, which is averaged out in the structure that is given."]}, "run_times": {"this_property": ["r²SCAN single point (8 atoms, 108 k-points, spin-polarised, light settings): 33 s on 4 vCPUs (AMD EPYC).", "r²SCAN single point with exchange couplings (8 atoms, 686 k-points, spin-polarised): 7.6 min on 16 vCPUs (Intel Xeon).", "UppASD, classical Heisenberg Monte Carlo temperature scan with the model's ground state (4 spins and 3,232 couplings per cell, supercells of some thousands of spins): 7.1 min on 4 vCPUs (AMD EPYC).", "Together these used 2.5 vCPU-hours."]}}